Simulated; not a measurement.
{"formula": "CaAc2HfO6", "space_group": "P2_1/c", "property": "orbital make-up of the electronic states", "method": {"name": "r²SCAN, with Löwdin's projections of the states", "program": "our DFT code", "known_error": "In our tests on 61 crystals, our DFT code and VASP agreed within 0.05 eV on a centre and 1 point on a share nine times in ten, but another choice of orbitals often changes a share by 10 to 60% of itself, and typically moves a centre by 0.1 eV, or by 0.3 for an early metal's d and 0.7 for a metal's p."}, "notes": ["Our DFT code projects the states on free atoms' orbitals, made orthogonal by Löwdin's method, and our own script averages over energy, so counts and shares are approximate.", "A shell's centre is the mean energy of the middle 80% of its filled states, over all its element's atoms, and its marks are the means around their 10% and 90% points. Its count includes its share of the bonds, so a formally empty shell has one too.", "What a shell has below the lowest energy that is counted, as in the 2s bands of N, O and F, is left out, so its count can be short.", "Energies are from the valence-band top, and states are counted down to −12 eV. A shell may have gaps between its marks, so its centre is a mean and needn't be a level. Weight in a distant band can pull a mark far out, and the centre too.", "The shares of the highest filled and the lowest empty state are means over any states that are degenerate with them. Those within 0.3 eV can differ, since a flatter band nearby can outweigh that state.", "The rest of the states lies in shells that aren't named, such as most elements' outer s, or in no orbital, as between the atoms. At the lowest empty state it is so large that the named shells are a poor description. Most metals' empty p shells aren't projected on, so their neighbours' counts and shares take in part of that weight.", "The empty d shell of Ca is projected on for the shares, and not for the counts.", "The d shells of Ca and Ac are wide enough to take in part of the neighbours' states, so their weight in the filled states can be too high.", "The f shell of Ac is empty in the free atom, so its count is mixed in from other states, and its weight in the filled states depends much on the projection.", "r²SCAN puts the empty f levels of Ac too low, so their share of the lowest empty states can be too high.", "These states are calculated without spin–orbit coupling, which would split Hf 5d.", "The remaining notes are on the crystal's structure and ground state.", "The gap in r²SCAN is typically 20 to 30% too narrow, by our tests."], "structure": {"cell": {"a": 5.919, "b": 6.07, "c": 10.313, "beta": 125.04}, "sites": [["Ca", "2a", 0, 0, 0], ["Ac", "4e", 0.2368, 0.0462, 0.7485], ["Hf", "2d", 0.5, 0, 0.5], ["O", "4e", 0.1648, 0.1898, 0.4489], ["O", "4e", 0.2536, 0.7171, 0.4411], ["O", "4e", 0.3674, 0.0403, 0.2645]], "relaxed_in": "r²SCAN", "starting_structure": "a calculated one from the Alexandria database"}, "values": {"filled_shells": {"Ac 6d": {"electrons_per_atom": 1.1, "centre_eV": -1.93, "lower_mark_eV": -3.0, "upper_mark_eV": -0.7}, "Ac 5f": {"electrons_per_atom": 0.4, "centre_eV": -1.38, "lower_mark_eV": -2.8, "upper_mark_eV": -0.4}, "Hf 5d": {"electrons_per_atom": 1.7, "centre_eV": -2.39, "lower_mark_eV": -3.0, "upper_mark_eV": -1.6}, "O 2p": {"electrons_per_atom": 4.9, "centre_eV": -1.39, "lower_mark_eV": -2.8, "upper_mark_eV": -0.3}}, "shares_within_0.3_eV_of_the_valence_band_top_percent": {"O 2p": 91, "Ac 6d": 2, "Ac 5f": 2, "Ca 3d": 1, "the rest": 4}, "shares_within_0.3_eV_of_the_conduction_band_bottom_percent": {"Hf 5d": 39, "Ac 6d": 24, "Ca 3d": 12, "Ac 5f": 10, "O 2p": 8, "the rest": 8}, "shares_of_the_highest_filled_state_percent": {"O 2p": 93, "Ac 6d": 1, "Ac 5f": 1, "the rest": 5}, "shares_of_the_lowest_empty_state_percent": {"Ac 5f": 6, "Ac 6d": 3, "Hf 5d": 3, "Ca 3d": 3, "O 2p": 1, "the rest": 84}}, "ground_state": {"method": "r²SCAN", "program": "our DFT code", "energy_above_hull_meV_per_atom": 0, "magnetic_order": "none"}, "run_times": {"this_property": ["Our DFT code, r²SCAN single point with density of states, 2 runs (20 atoms, 60 k-points, 630-point k-mesh for the density of states): 85 s to 2.1 min each on 16 vCPUs (Intel Xeon).", "Of these, the runs added for the analysis of the shells (methods run: r²SCAN) used 23 vCPU-minutes.", "Of these, the runs added for the analysis of the band edges (methods run: r²SCAN) used 34 vCPU-minutes.", "A calculation may also rest on runs that weren't added for it."]}}